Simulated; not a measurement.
{"formula": "La10Se19", "space_group": "P4_2/n", "property": "point defect", "of": {"defect": "La vacancy", "site": ["La", "8g", 0.0543, 0.1482, 0.8964]}, "method": {"name": "HSE06 supercell at one k-point, with the atoms held where r²SCAN+rVV10 left them after a search in PBEsol, and corrected for its size", "program": "VASP 6.6.1, with our DFT code for the band gap and the permittivities, and pydefect 0.10.1 for the correction"}, "notes": ["Charges from +3 to −3 were calculated, in a supercell of 58 atoms whose images lie 9.5 Å apart. There, at one mean-value k-point, away from Γ, VASP relaxed 21 defect structures with PBEsol, and then, with r²SCAN+rVV10, the best at each charge that the defect held. A relaxation stops, often at its first step in the second functional, once it is predicted to gain under 4 meV more in the first or 8 meV in the second, and that gain is counted. One that runs out of steps may have up to 50 meV left. The size correction (after Kumagai and Oba) uses a static permittivity of 16 to 29 by axis. Of three sites it is on the one that is lowest at a charge of +1, by 0.21 and 0.23 eV in PBEsol. Its other charges were started only there, and on another site its levels may differ.", "Only the nearest neighbours are listed, so longer bonds may be left out."], "caution": "Some of these results are doubtful; see the notes after them.", "values": {"host_band_gap_eV": 1.05}, "structure": {"origin_choice": 2, "cell": {"a": 9.462, "c": 17.107}, "sites": [["La", "4e", 0.75, 0.25, 0.1153], ["La", "8g", 0.043, 0.1528, 0.3795], ["La", "8g", 0.0543, 0.1482, 0.8964], ["Se", "2a", 0.25, 0.25, 0.25], ["Se", "4e", 0.75, 0.25, 0.4341], ["Se", "8g", 0.028, 0.6786, 0.2504], ["Se", "8g", 0.0486, 0.1522, 0.0736], ["Se", "8g", 0.0525, 0.1488, 0.5631], ["Se", "8g", 0.0708, 0.6145, 0.7492]], "relaxed_in": "r²SCAN+rVV10", "starting_structure": "a calculated one from the Materials Project"}, "ground_state": {"method": "r²SCAN+rVV10", "program": "our DFT code", "energy_above_hull_meV_per_atom": 0, "magnetic_order": "none"}, "notes_on_the_results": {"notes": ["VASP then ran HSE06 on three of the defect's structures and on the perfect cell, with the atoms held. Those are the states that were stable in r²SCAN or might become so, and the hybrid hasn't tested any other charge. The valence-band top is the perfect cell's highest level, moved by r²SCAN's step from its k-point to the true top, and the gap of 1.0 eV is HSE06's by our DFT code.", "As the Fermi level rises through the gap, the defect's charge seems to go from +1 to −3. (+1/−3) isn't settled: at a charge of 0, not every starting structure settled in the search for a distortion that traps its hole. The charge of +1 may not be stable at all, since the state at a charge of −2 may lie lower.", "Counting from the valence-band top, the study from r²SCAN+rVV10's energies, in the same gap, has (+1/−1) unsettled at 0.25 eV; (−1/−3) unsettled at 0.33 eV. Not all of that study's levels are settled.", "At a charge of +1, one Se atom nearby moves 1.1 Å towards the site, and then has 1 Se at 2.40 Å. At a charge of −3, its 8 nearest Se (at first 3.03 to 3.22 Å away) move by up to 0.1 Å outwards and 0.1 Å inwards.", "Much of the conduction-band bottom lies on La, whose 4f levels r²SCAN+rVV10 misplaces, so the defect's levels are less sure than usual. Not every starting structure settled in the search for a distortion that traps a hole at a charge of −1, so a lower state at a charge of 0 may have been missed.", "These further numbers aren't settled. By HSE06's own states, at +1, −1 and −3, (+1/−3) lies 0.39 eV above the valence-band top.", "The study in r²SCAN has these doubts, which the hybrid hasn't tested. Two or more of the vacancy's holes can bond the anions around it in many ways, and the search began from few of those. In our tests on cations' vacancies a wider one lowered some states by over 1 eV, and changed the stable charges of 25 of 38, mostly by adding a positive one low in the gap. So at the charges that hold that many holes the energy may be too high, and a stable charge or a level may be missing or wrong.", "The remaining notes are on the crystal's structure and ground state.", "At its size, the gap in r²SCAN+rVV10 is typically 20 to 40% too narrow, by our tests, and can be under half the real one."], "on_the_method": {"known_error": "This sort of defect wasn't checked systematically, but donors' levels deeper than 0.1 eV were 0.3 eV from measured ones on average, and anion vacancies' 0.5 eV."}}, "run_times": {"this_property": ["Our DFT code, r²SCAN single point, 2 runs (58 atoms): 16 s (8 k-points) and 30 s (36 k-points) on 16 vCPUs (AMD EPYC).", "Our DFT code, r²SCAN single point with band energies, 6 runs (58 atoms, 18 k-points): from 30 s (bands at 4 k-points) to 71 s (bands at 25 k-points) on 16 vCPUs, summing to 5.2 min.", "Our DFT code, HSE06 single point with band energies (58 atoms, 4 k-points, bands at 2 k-points): 34 min on 32 vCPUs (AMD EPYC).", "Our DFT code, r²SCAN DFPT Γ-point phonons, permittivity and Born charges with their ground state (58 atoms, 18 k-points, further k-points of its own for the field's response): 15 min on 16 vCPUs (AMD EPYC).", "pydefect, finite-size charge corrections, 26 runs: 2 to 3 s each on 4 vCPUs (AMD EPYC), summing to 67 s.", "Its runs, timed or not, include those on the perfect crystal, and the semilocal search for the defect's structures."]}}